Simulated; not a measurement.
{"series": "Knocking atoms off bare W(110), then modified (added F: 1 in the cell, or 1.2 per nm²), along the normal", "what_changes": "the kicked atoms", "about": "These values are gathered from the members' own records, and the series may have further members that aren't given here. A pair of members is compared in the methods that have both. The methods disagree on it if two put it in opposite orders, each by more than any stated margin, and it's otherwise too close to tell if one is within that margin. Signs are counted likewise. A percentage is null where the mean size is within the margin. Agreement between methods doesn't show that they're right.", "quantities": [{"quantity": "the least kick that takes it off, in eV", "methods_and_checks": ["Molecular dynamics in r²SCAN in VASP, on few k-points, with each threshold found to within 3%. Where surfaces are compared, each has one site, chosen for its few bonds to the host, and beside a foreign atom if any is. It needn't be the easiest site. A group's atoms all get the same velocity, and the threshold for a recoil of just one of them could be quite different. A sample was searched again in other functionals. Three thresholds in r²SCAN were checked against electron-beam damage. A threshold's largest part is the energy to free an atom, which was checked by 24 elements' cohesive energies, without zero-point or spin–orbit terms. In r²SCAN those are a mean of 0.36 eV (6%) off, and the differences between elements 0.51 eV (25%), of which 94% have the right sign. The three thresholds meet the marks that were set beforehand, but those differences miss theirs, of 20%, so a comparison between elemental solids is rough."], "members": [{"member": "F from atom 60, with 2 bonds to W", "note": "Its own record lists doubts.", "r²SCAN": 5.16}, {"member": "WF from atom 48, with 11 bonds to W", "r²SCAN": 11.1}]}, {"quantity": "the frozen removal energy, in eV", "methods_and_checks": ["In VASP, on few k-points. The energy to take the kicked atoms far away with every atom frozen, theirs and the slab's, as single points on the r²SCAN structure. The slab and the free atoms are each neutral, and each the lowest that a few starting spins led to. The other methods start from r²SCAN's electronic states, and only rVV10 has long-range dispersion. Nothing relaxes, so it's more than a desorption energy. It can't be measured."], "members": [{"member": "F from atom 60, with 2 bonds to W", "note": "Its own record lists doubts.", "r²SCAN": 5.11, "r²SCAN+rVV10": 5.18, "PBEsol": 5.45, "RPBE": 4.71}, {"member": "WF from atom 48, with 11 bonds to W", "r²SCAN": 10.25, "r²SCAN+rVV10": 10.7, "PBEsol": 11.39, "RPBE": 9.2}], "agreement": {"margin": 0.1, "all methods": {"on_each_member's_sign": {"agree": 2, "disagree": 0}, "on_each_pair's_order": {"agree": 1, "disagree": 0}}, "r²SCAN+rVV10 against r²SCAN": {"on_each_member's_sign": {"agree": 2, "disagree": 0}, "on_each_pair's_order": {"agree": 1, "disagree": 0}, "mean_difference": 0.26, "mean_absolute_difference_as_percent_of_the_mean_size": 3.4, "mean_absolute_difference_in_changes_between_members_as_percent_of_their_mean_size": 7.4}, "PBEsol against r²SCAN": {"on_each_member's_sign": {"agree": 2, "disagree": 0}, "on_each_pair's_order": {"agree": 1, "disagree": 0}, "mean_difference": 0.74, "mean_absolute_difference_as_percent_of_the_mean_size": 9.6, "mean_absolute_difference_in_changes_between_members_as_percent_of_their_mean_size": 15.6}, "RPBE against r²SCAN": {"on_each_member's_sign": {"agree": 2, "disagree": 0}, "on_each_pair's_order": {"agree": 1, "disagree": 0}, "mean_difference": -0.725, "mean_absolute_difference_as_percent_of_the_mean_size": 9.4, "mean_absolute_difference_in_changes_between_members_as_percent_of_their_mean_size": 12.6}}}]}